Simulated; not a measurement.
{"formula": "SrIr2Al2", "space_group": "P4/nmm", "property": "orbital make-up of the electronic states", "method": {"name": "r²SCAN, with Löwdin's projections of the states", "program": "our DFT code", "known_error": "In our tests on 61 crystals, our DFT code and VASP agreed within 0.05 eV on a centre and 1 point on a share nine times in ten, but another choice of orbitals often changes a share by 10 to 60% of itself, and typically moves a centre by 0.1 eV, or by 0.3 for an early metal's d and 0.7 for a metal's p."}, "notes": ["Our DFT code projects the states on free atoms' orbitals, made orthogonal by Löwdin's method, and our own script averages over energy, so counts and shares are approximate.", "A shell's centre is the mean energy of the middle 80% of its filled states, over all its element's atoms, and its marks are the means around their 10% and 90% points. Its count includes its share of the bonds, so a formally empty shell has one too.", "Energies are from the Fermi level, and states are counted down to −12 eV, or −17 for Al 3p. A shell may have gaps between its marks, so its centre is a mean and needn't be a level. Weight in a distant band can pull a mark far out, and the centre too.", "Densities of states are of both spins, and are converged to about 5%, except beside narrow peaks and in dips. Those at the Fermi level are averaged over about 0.1 eV, so beside a steep edge they take in its tail.", "The rest of the states lies in shells that aren't named, such as most elements' outer s, or in no orbital, as between the atoms. Most metals' empty p shells aren't projected on, so their neighbours' counts and shares take in part of that weight.", "The empty d shell of Sr is projected on for the shares, and not for the counts.", "The d shell of Sr is wide enough to take in part of the neighbours' states, so its weight at the Fermi level can be too high.", "These states are calculated without spin–orbit coupling, which would split Ir 5d."], "values": {"filled_shells": {"Ir 5d": {"electrons_per_atom": 8.4, "centre_eV": -2.51, "lower_mark_eV": -4.3, "upper_mark_eV": -1.2}, "Al 3p": {"electrons_per_atom": 2.1, "centre_eV": -3.32, "lower_mark_eV": -6.2, "upper_mark_eV": -0.8}}, "states_at_the_fermi_level_per_eV_per_atom": 0.33, "mean_states_per_eV_per_atom_in_ranges_from_the_fermi_level": {"−1.5 to 0 eV": 0.52, "−0.3 to 0 eV": 0.34, "0 to 0.3 eV": 0.37, "0 to 1.5 eV": 0.41}, "shares_at_the_fermi_level_percent": {"Al 3p": 37, "Ir 5d": 35, "Sr 4d": 12, "the rest": 16}, "states_at_the_fermi_level_per_eV_per_atom_of_its_element": {"Sr 4d": 0.21, "Ir 5d": 0.29, "Al 3p": 0.31}}, "structure": {"origin_choice": 2, "cell": {"a": 4.306, "c": 10.224}, "sites": [["Sr", "2c", 0.25, 0.25, 0.2412], ["Ir", "2a", 0.75, 0.25, 0], ["Ir", "2c", 0.25, 0.25, 0.6275], ["Al", "2b", 0.75, 0.25, 0.5], ["Al", "2c", 0.25, 0.25, 0.881]], "relaxed_in": "r²SCAN", "starting_structure": "a calculated one from the Open Quantum Materials Database"}, "ground_state": {"method": "r²SCAN", "program": "our DFT code", "energy_above_hull_meV_per_atom": 50, "magnetic_order": "none"}, "notes_on_the_results": {"notes": ["Within 1.5 eV of the Fermi level the density of states, per eV and atom and averaged over about 0.1 eV, is highest (0.94) at −1.20 eV. Within 1.5 eV of the Fermi level it is lowest (0.27) at −0.45 eV."]}, "run_times": {"this_property": ["Our DFT code, r²SCAN single point with density of states, 2 runs (10 atoms, 256 k-points, 1,575-point k-mesh for the density of states): 13 to 14 s each on 16 vCPUs (AMD EPYC).", "Of these, the runs added for the analysis of the shells (methods run: r²SCAN) used 3.5 vCPU-minutes.", "Of these, the runs added for the analysis of the Fermi level (methods run: r²SCAN) used 3.7 vCPU-minutes.", "A calculation may also rest on runs that weren't added for it."]}}